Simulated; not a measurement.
{"formula": "V2RuPt", "space_group": "Cmmm", "property": "relaxed structure and formation energy", "method": {"name": "r²SCAN", "program": "dft", "known_error": "On magnetic metals in our tests, it missed measured formation enthalpies by 0.08 eV per atom and volumes by 2% on average. Its competing phases and elements may have used any of our builds. Put on one zero, their energies agreed within 0.13 meV per atom in nine of ten, but about one magnetic run in fifty ended in another state."}, "notes": ["A learned potential took the relaxation's first steps, and DFT finished it. No distortion of lower symmetry was looked for, except any that an order of spins or orbitals brings, so the crystal may be unstable against one.", "The values with spin–orbit coupling rest on a further run, with no atom moved and the spins started along c. All the others leave it out.", "The hull is built from a list of measured and predicted phases of these elements, in the same method. Most of those were relaxed by a learned potential and then loosely by DFT, which in a few left the potential's cell as it was.", "In our tests the cohesive energies of 22 transition metals missed by 0.4 eV per atom on average, and a compound carries its elements' errors in proportion.", "The states at the Fermi level are averaged over about 0.1 eV.", "A label such as V1 counts that element's sites, in the structure's order.", "The formation energy is relative to bcc V, hcp Ru and fcc Pt.", "Our list of phases has no other structure of this formula, so none was compared.", "r²SCAN can give a metal moments that are too large, or that the real one lacks, and can choose the wrong order."], "values": {"formation_energy_eV_per_atom": -0.463, "energy_above_hull_meV_per_atom": 41, "cohesive_energy_eV_per_atom": 5.79, "band_gap_eV": 0.0, "states_at_fermi_level_per_eV_per_atom": 0.57, "unenhanced_sommerfeld_coefficient_mJ_per_K2_per_mol_of_atoms": 1.35, "density_g_per_cm3": 11.98, "volume_Å3_per_atom": 13.8, "magnetic_order": "antiferromagnetic", "kind_of_order_is_decided_in_this_method": true, "net_moment_μB_per_formula_unit": 0.0, "formation_energy_with_spin_orbit_eV_per_atom": -0.465, "band_gap_with_spin_orbit_eV": 0.0, "states_at_fermi_level_with_spin_orbit_per_eV_per_atom": 0.58, "dimensions_of_bonding": 3, "is_polar": false, "nearest_neighbours_Å": {"V–Ru": 2.52, "V–V": 2.57, "V–Pt": 2.65}, "neighbours": {"V1": "4 V at 2.57 Å, 4 Pt at 2.65 Å and 4 Ru at 2.82 Å [cuboctahedron]", "V2": "4 Ru at 2.52 Å, 4 Pt at 2.65 Å and 4 V at 3.00 Å [cuboctahedron]", "V3": "5 V (2 at 2.57, 2 at 3.00 and 1 at 3.29 Å), 4 Ru (2 at 2.60 and 2 at 2.74 Å) and 4 Pt at 2.69 Å", "Ru": "8 V at 2.52 to 2.82 Å, 4 Pt at 2.79 Å and 1 Ru at 3.13 Å", "Pt": "8 V (4 at 2.65 and 4 at 2.69 Å) and 4 Ru at 2.79 Å [cuboctahedron]"}, "shortest_distances_of_other_pairs_Å": {"Pt–Pt": 3.58}, "lowest_mixture_of_other_formulas": [{"formula": "VPt", "space_group": "Pmma", "share_of_atoms": 0.5, "formation_energy_eV_per_atom": -0.678, "structure_is_from": "the Materials Project"}, {"formula": "V5Ru3", "space_group": "Cmmm", "share_of_atoms": 0.25, "formation_energy_eV_per_atom": -0.367, "structure_is_from": "Alexandria"}, {"formula": "V3Ru5", "space_group": "Pbam", "share_of_atoms": 0.25, "formation_energy_eV_per_atom": -0.29, "structure_is_by_analogy": true}], "energy_above_that_mixture_meV_per_atom": 41}, "structure": {"cell": {"a": 7.16, "b": 7.79, "c": 3.958}, "sites": [["V", "2a", 0, 0, 0], ["V", "2b", 0.5, 0, 0], ["V", "4j", 0, 0.2111, 0.5], ["Ru", "4h", 0.2812, 0, 0.5], ["Pt", "4e", 0.25, 0.25, 0]], "relaxed_in": "r²SCAN", "before_relaxation": {"source": "a calculated one from the Open Quantum Materials Database", "space_group": "Cmmm", "cell": {"a": 7.149, "b": 7.811, "c": 3.961}, "sites": [["V", "2a", 0, 0, 0], ["V", "2b", 0.5, 0, 0], ["V", "4j", 0, 0.2099, 0.5], ["Ru", "4h", 0.2801, 0, 0.5], ["Pt", "4e", 0.25, 0.25, 0]]}}, "notes_on_the_results": {"notes": ["The relaxed crystal is itself among the listed phases, one from OQMD."]}, "run_times": {"relaxation_and_ground_state": ["The learned potential PET-OMat, first guess at the structure, which DFT may not use (8 atoms): 8 s on 4 vCPUs (Intel Xeon).", "r²SCAN single point (8 atoms, 90 k-points, spin-polarised): 52 s on 4 vCPUs (Intel Xeon 6975P-C).", "r²SCAN single point, 4 runs (16 atoms, spin-polarised, light settings): from 59 s (150 k-points) to 1.9 min (192 k-points) on 16 vCPUs, summing to 5.7 min.", "r²SCAN relaxation, 3 runs (8 atoms, spin-polarised): from 16 s (784 k-points, 4 steps) to 19 s (336 k-points, 6 steps) on 16 vCPUs, summing to 54 s.", "r²SCAN relaxation (8 atoms, 336 k-points, spin-polarised, 6 steps): 2.9 min on 4 vCPUs (AMD EPYC 7R43).", "r²SCAN single point, 15 runs: from 7 s (8 atoms, 300 k-points, light settings) to 1.7 min (8 atoms, 784 k-points, spin-polarised) on 4 vCPUs, summing to 7.2 min.", "r²SCAN single point, 8 runs (16 atoms, spin-polarised, light settings): from 15 s (160 k-points) to 75 s (192 k-points) on 16 vCPUs, summing to 4.0 min.", "r²SCAN single point with band energies (8 atoms, 784 k-points, bands at 322 k-points, spin-polarised): 75 s on 4 vCPUs (Intel Xeon 6975P-C).", "r²SCAN single point with density of states (8 atoms, 192 k-points, 1,536-point k-mesh for the density of states, spin-polarised): 67 s on 4 vCPUs (Intel Xeon 6975P-C).", "r²SCAN+SOC single point with density of states (8 atoms, 192 k-points, 1,536-point k-mesh for the density of states): 6 s on one H100 GPU.", "Together these used 3.7 vCPU-hours and 6 s of an H100."]}}